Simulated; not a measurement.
{"material": "amorphous SiO₂/largely crystalline HfO₂ with an oxide layer of 50% Gd and 50% Ta", "family": "dipole layers between amorphous silica and largely crystalline hafnia", "design": {"dopant": "Gd", "codopant": "Ta", "share": 50}, "added_cations_1e14_per_cm2": {"Gd": 3.63, "Ta": 3.63}, "method": "Learned potentials made this structure. NEP89 quenched the two films, and PET-MAD relaxed them, and then, with every mass set to 25 u, melted the middle of the stack at 5000 K, held it at 3200 K for 4.5 ps, cooled it to 1400 K in 9 ps and then to 100 K, and relaxed it. r²SCAN in VASP at 420 eV (PAW, Γ point, dipole correction) then relaxed it for up to 12 steps, towards 0.12 eV/Å. Atoms tagged 0 stayed where the potentials put them, and those tagged 2 moved as one body. A threshold shift is the vacuum step of a blank, which is the same stack with a layer of HfO₂, less this stack's. The learned potential is poor for open 4f shells, so it melted Y in place of Gd, and only the DFT relaxation tells the two apart. There Gd is trivalent, with its 4f electrons held in the core, so their levels are left out of the gap. Our DFT code has no PAW file of Eu, Gd or Yb with 4f in the core, so VASP calculated these cells. The undoped ones are our DFT code's.", "check_against_measurements": "This method missed its check: for six elements, differences between mean shifts were 0.32 V off, where 0.25 was allowed and predicting no change gives 0.44. That supports a large change's direction, and not its size. The other quantities are unchecked. Measured with Gd alone, in other stacks: about −0.35 V from a cap of unknown dose, though +0.11 V without the gate's silicon overlayer (Caraveo-Frescas et al., Applied Physics Letters, 2012).", "limits": "There is no silicon channel, gate metal or fixed charge, and the layer was put at the interface by hand. The potentials have no explicit long-range electrostatics. PET-MAD's energies favour large dipoles more than r²SCAN's do, so it probably exaggerates differences between layers. The slab's free faces can set its gap. The melt's height is fixed by an assumed volume for each oxide, which the added thickness mostly repeats.", "note": "This is one small glass. Its step scatters from glass to glass by 0.6 to 1.2 V, depending on the layer, so only the mean of many is a prediction. A state's shares are of its weight inside VASP's PAW spheres, and another division would give other shares.", "zero_of_the_shifts": "The blank only adds HfO₂ to HfO₂, which should shift nothing, yet its vacuum step lies 0.26 ± 0.05 V from that of the stack with no layer, for an unknown cause. So the zero of these shifts is unsure by about that much, and those from the blank were mostly more negative than the measured ones. This layer's mean shift is negative from the blank and positive from the stack with no layer, so the calculation doesn't show which way it moves a threshold.", "threshold_shift_of_all_cells_V": {"mean": -0.164, "standard_error": 0.07, "cells": 128, "mean_from_the_stack_with_no_layer": 0.1}, "r2SCAN": {"vacuum_step_hafnia_less_silica_eV": -2.376, "slab_gap_eV": 3.823, "highest_filled_state_shares": {"O": 0.94, "Si": 0.01, "Hf": 0.0, "Ta": 0.0, "Gd": 0.05}, "lowest_empty_state_shares": {"O": 0.13, "Si": 0.0, "Hf": 0.12, "Ta": 0.72, "Gd": 0.03}, "threshold_shift_V": 0.783, "largest_force_left_eV_per_angstrom": 0.382, "dopants": {"Gd": {"effective_coordination_number": 5.03, "oxygen_bond_angstrom": 2.279, "share_of_its_oxygens_on_Si": 0.37, "share_of_its_oxygens_on_Hf": 0.53}, "Ta": {"effective_coordination_number": 4.72, "oxygen_bond_angstrom": 1.937, "share_of_its_oxygens_on_Si": 0.24, "share_of_its_oxygens_on_Hf": 0.41}}, "Si_O_Si_bridges": 42, "oxygens_on_one_Si": 12, "O_O_bonds": 0}, "structure_from_the_learned_potentials": {"cell_angstrom": [10.5, 10.5, 29.0], "elements": "O O O Si O Si O Si O O O Si Si O Si O Si O O Si O O O Si Si O O O Si Si O Si O Si O Si O Si O Si O O Si O Si O O O O Si O O O O O O O O O O Si O Si O Si O O O O O Si O O O O O Hf O Hf Hf Hf Hf O O O O Hf O O Hf O O Hf O O Hf O O Hf O O O Hf O O O O Hf O Hf Hf O O O Hf O Hf O Hf O Hf O O Hf O O O O O O O O O O Hf Hf O Hf O Hf O O Hf O Ta O O O O O O O Ta Gd Gd O O Gd O O Ta Gd O O O Ta O O", "tags": "000101100101110000010110110111000110101010011011010010101100001101010001111121112211212122222212221121112121221222111212111222212112112122122112111111111111111111111111", "positions_angstrom": [[5.747, 2.725, 7.442], [1.735, 3.892, 5.474], [0.318, 4.396, 7.62], [6.585, 2.749, 8.837], [6.294, 5.914, 7.303], [5.191, 2.101, 11.382], [1.772, 4.044, 10.15], [0.259, 4.372, 5.993], [9.318, 0.576, 5.212], [8.678, 6.853, 11.685], [5.131, 6.697, 5.207], [9.682, 9.859, 10.653], [0.78, 4.953, 9.146], [1.622, 3.364, 12.864], [8.843, 1.992, 5.872], [10.344, 5.91, 5.59], [7.461, 5.685, 8.405], [9.013, 8.357, 5.852], [1.593, 8.544, 7.576], [6.667, 10.38, 9.964], [6.5, 4.325, 5.252], [5.78, 9.177, 9.306], [9.906, 9.962, 12.247], [5.953, 2.95, 5.854], [1.508, 8.072, 9.136], [5.664, 0.562, 11.091], [3.918, 0.04, 8.439], [9.892, 5.132, 9.98], [9.794, 5.64, 11.518], [4.26, 8.973, 8.769], [9.634, 3.344, 5.382], [9.035, 6.769, 6.054], [1.346, 0.962, 8.245], [2.617, 3.795, 11.587], [3.607, 2.45, 11.471], [6.416, 5.857, 5.673], [0.262, 8.764, 9.965], [2.049, 9.017, 6.094], [7.09, 1.19, 9.034], [10.226, 0.905, 8.275], [7.01, 6.316, 9.822], [4.352, 7.884, 7.546], [3.193, 3.701, 6.202], [1.409, 6.45, 9.035], [7.084, 6.651, 11.41], [0.735, 9.336, 5.236], [3.014, 8.456, 9.726], [6.704, 5.453, 12.598], [9.304, 1.963, 7.441], [6.643, 1.733, 14.125], [8.743, 6.346, 7.627], [9.842, 10.011, 7.549], [0.656, 6.246, 12.097], [4.4, 3.028, 5.289], [8.047, 9.632, 10.426], [3.531, 5.275, 6.683], [5.728, 3.048, 10.184], [3.486, 5.052, 12.07], [7.236, 1.981, 5.537], [2.794, 10.474, 6.201], [9.833, 9.723, 5.948], [7.792, 6.409, 5.099], [1.569, 3.285, 14.486], [7.966, 2.601, 14.542], [3.943, 6.858, 6.309], [9.904, 0.781, 9.855], [7.516, 4.09, 8.722], [5.685, 7.553, 14.904], [2.828, 7.73, 5.496], [3.059, 2.506, 7.324], [2.815, 0.906, 7.554], [1.929, 3.827, 17.581], [7.434, 2.636, 17.758], [4.386, 4.499, 16.104], [2.52, 0.423, 19.709], [4.29, 5.402, 18.429], [0.43, 5.638, 23.471], [5.778, 7.72, 20.238], [9.386, 2.518, 16.643], [0.394, 7.483, 19.535], [2.181, 8.302, 22.366], [7.428, 5.639, 23.471], [9.095, 8.13, 20.315], [2.184, 8.108, 20.281], [7.43, 6.891, 21.887], [4.202, 8.378, 18.371], [9.179, 8.302, 22.369], [4.288, 9.929, 14.923], [7.427, 4.167, 22.083], [5.676, 3.051, 22.373], [0.428, 9.417, 22.083], [9.177, 4.491, 23.898], [7.43, 0.386, 23.477], [7.427, 1.64, 21.895], [0.086, 9.813, 19.057], [0.429, 0.385, 23.477], [5.683, 9.739, 23.898], [2.179, 4.489, 23.901], [0.708, 1.052, 19.836], [5.693, 2.98, 20.159], [7.432, 9.42, 22.08], [1.972, 2.941, 20.176], [7.737, 6.684, 19.85], [5.461, 0.45, 19.781], [5.674, 1.683, 23.849], [5.957, 9.923, 16.894], [2.177, 6.931, 23.839], [0.437, 4.172, 19.003], [5.679, 6.934, 23.841], [3.928, 5.638, 23.469], [5.919, 9.281, 18.81], [3.925, 4.165, 22.081], [9.177, 9.737, 23.901], [9.18, 1.681, 23.849], [8.025, 4.629, 13.887], [4.264, 2.042, 17.69], [6.004, 4.14, 17.372], [2.176, 1.679, 23.852], [9.083, 9.479, 17.771], [5.676, 4.493, 23.895], [3.76, 6.998, 19.654], [2.51, 7.124, 16.492], [0.854, 8.861, 14.941], [2.177, 3.048, 22.376], [0.428, 6.89, 21.886], [3.929, 6.891, 21.886], [2.181, 9.736, 23.896], [9.772, 4.412, 17.326], [9.181, 6.932, 23.843], [9.166, 2.739, 20.242], [5.557, 1.787, 15.318], [0.428, 1.638, 21.894], [1.741, 5.929, 18.979], [7.844, 0.025, 18.985], [9.177, 3.05, 22.375], [3.917, 1.784, 19.724], [3.926, 1.64, 21.894], [5.682, 8.302, 22.367], [9.354, 0.468, 16.401], [3.931, 0.386, 23.476], [3.933, 9.418, 22.082], [7.536, 7.99, 18.214], [7.372, 1.853, 19.695], [0.429, 4.165, 22.084], [6.308, 9.22, 15.217], [7.072, 5.394, 18.472], [7.1, 4.802, 15.858], [0.096, 2.122, 18.23], [2.956, 7.692, 13.936], [5.982, 2.411, 12.81], [2.581, 10.362, 16.623], [10.139, 7.687, 17.638], [2.651, 8.733, 15.496], [4.653, 6.544, 13.058], [8.582, 6.264, 16.776], [7.109, 0.137, 14.007], [8.159, 8.716, 15.608], [9.503, 10.07, 14.312], [5.963, 7.702, 11.831], [2.737, 2.23, 15.036], [3.863, 1.161, 16.046], [0.894, 6.555, 14.101], [9.624, 5.738, 19.635], [1.88, 4.806, 15.081], [9.282, 4.382, 12.418], [2.923, 5.22, 16.985], [0.165, 2.721, 15.081], [9.295, 5.949, 14.721]]}, "structure_after_r2SCAN": {"cell_angstrom": [10.5, 10.5, 29.0], "elements": "O O O Si O Si O Si O O O Si Si O Si O Si O O Si O O O Si Si O O O Si Si O Si O Si O Si O Si O Si O O Si O Si O O O O Si O O O O O O O O O O Si O Si O Si O O O O O Si O O O O O Hf O Hf Hf Hf Hf O O O O Hf O O Hf O O Hf O O Hf O O Hf O O O Hf O O O O Hf O Hf Hf O O O Hf O Hf O Hf O Hf O O Hf O O O O O O O O O O Hf Hf O Hf O Hf O O Hf O Ta O O O O O O O Ta Gd Gd O O Gd O O Ta Gd O O O Ta O O", "tags": "000101100101110000010110110111000110101010011011010010101100001101010001111121112211212122222212221121112121221222111212111222212112112122122112111111111111111111111111", "positions_angstrom": [[5.747, 2.725, 7.442], [1.735, 3.892, 5.474], [0.318, 4.396, 7.62], [6.584, 2.757, 8.816], [6.294, 5.914, 7.303], [5.108, 2.093, 11.248], [1.707, 3.93, 9.984], [0.259, 4.372, 5.993], [9.318, 0.576, 5.212], [8.596, 6.746, 11.696], [5.131, 6.697, 5.207], [9.676, 9.804, 10.556], [0.76, 4.955, 9.099], [1.315, 3.107, 12.506], [8.843, 1.992, 5.872], [10.344, 5.91, 5.59], [7.461, 5.685, 8.405], [9.013, 8.357, 5.852], [1.593, 8.544, 7.576], [6.665, 10.371, 9.931], [6.5, 4.325, 5.252], [5.771, 9.162, 9.301], [9.949, 9.889, 12.124], [5.953, 2.95, 5.854], [1.521, 8.039, 9.116], [5.632, 0.562, 11.031], [3.918, 0.04, 8.439], [9.867, 5.203, 9.889], [9.668, 5.496, 11.468], [4.254, 8.972, 8.759], [9.634, 3.344, 5.382], [9.035, 6.769, 6.054], [1.346, 0.962, 8.245], [2.459, 3.615, 11.422], [3.514, 2.309, 11.366], [6.416, 5.857, 5.673], [0.245, 8.703, 9.902], [2.049, 9.017, 6.094], [7.097, 1.205, 9.042], [10.226, 0.905, 8.275], [6.955, 6.41, 9.762], [4.352, 7.884, 7.546], [3.193, 3.701, 6.202], [1.474, 6.419, 9.037], [7.003, 6.681, 11.364], [0.735, 9.336, 5.236], [3.016, 8.446, 9.728], [6.447, 5.345, 12.254], [9.304, 1.963, 7.441], [6.506, 1.513, 13.845], [8.743, 6.346, 7.627], [9.842, 10.011, 7.549], [0.506, 5.982, 12.2], [4.4, 3.028, 5.289], [8.04, 9.605, 10.359], [3.531, 5.275, 6.683], [5.614, 3.065, 10.075], [3.315, 4.85, 11.965], [7.236, 1.981, 5.537], [2.794, 10.474, 6.201], [9.833, 9.723, 5.948], [7.792, 6.409, 5.099], [1.206, 2.952, 14.108], [7.867, 2.286, 14.313], [3.943, 6.858, 6.309], [9.9, 0.764, 9.843], [7.516, 4.09, 8.722], [5.654, 7.2, 14.753], [2.828, 7.73, 5.496], [3.059, 2.506, 7.324], [2.815, 0.906, 7.554], [1.458, 3.398, 17.241], [7.017, 2.35, 17.255], [3.894, 4.336, 15.699], [2.11, 0.177, 19.071], [3.683, 5.167, 18.098], [-0.116, 5.415, 22.858], [5.151, 7.613, 19.618], [8.918, 2.28, 16.235], [-0.15, 7.15, 18.988], [1.635, 8.079, 21.753], [6.883, 5.416, 22.858], [8.546, 7.876, 19.71], [1.664, 7.869, 19.645], [6.884, 6.668, 21.274], [3.762, 8.178, 17.479], [8.633, 8.079, 21.756], [4.11, 9.653, 14.742], [6.882, 3.944, 21.47], [5.13, 2.828, 21.76], [-0.118, 9.194, 21.47], [8.632, 4.268, 23.285], [6.885, 0.163, 22.864], [6.881, 1.417, 21.282], [-0.362, 9.482, 18.502], [-0.117, 0.162, 22.864], [5.138, 9.516, 23.286], [1.633, 4.266, 23.288], [0.29, 0.688, 19.287], [5.183, 2.742, 19.614], [6.886, 9.197, 21.467], [1.497, 2.641, 19.677], [7.213, 6.366, 19.283], [4.939, 0.257, 19.119], [5.128, 1.46, 23.237], [6.021, 9.719, 16.375], [1.631, 6.708, 23.226], [-0.165, 3.856, 18.587], [5.133, 6.711, 23.228], [3.382, 5.416, 22.856], [5.493, 9.114, 18.201], [3.38, 3.942, 21.468], [8.631, 9.514, 23.288], [8.635, 1.458, 23.237], [7.644, 4.26, 13.434], [4.017, 2.014, 17.177], [5.503, 3.766, 16.81], [1.63, 1.456, 23.239], [8.558, 9.156, 17.324], [5.13, 4.27, 23.282], [3.278, 6.877, 19.02], [1.887, 6.757, 16.309], [0.754, 8.782, 14.908], [1.631, 2.825, 21.763], [-0.117, 6.667, 21.273], [3.383, 6.668, 21.273], [1.636, 9.514, 23.284], [9.293, 4.144, 16.867], [8.636, 6.709, 23.23], [8.578, 2.617, 19.685], [5.364, 1.612, 14.967], [-0.117, 1.416, 21.281], [1.076, 5.547, 18.548], [7.368, -0.277, 18.611], [8.631, 2.828, 21.762], [3.395, 1.638, 19.138], [3.38, 1.417, 21.281], [5.136, 8.079, 21.754], [8.861, 0.256, 16.17], [3.385, 0.163, 22.864], [3.388, 9.196, 21.47], [6.998, 7.695, 17.706], [6.854, 1.591, 19.147], [-0.117, 3.942, 21.471], [6.241, 8.94, 14.69], [6.46, 5.114, 17.903], [6.583, 4.403, 15.29], [-0.404, 1.835, 17.841], [2.798, 7.436, 14.01], [6.0, 2.491, 12.619], [2.377, 10.307, 16.375], [9.588, 7.331, 17.129], [2.535, 8.477, 15.566], [4.426, 6.399, 12.902], [7.884, 6.055, 16.21], [6.91, -0.036, 13.561], [8.059, 8.486, 15.141], [9.687, 10.241, 14.152], [5.984, 7.775, 11.969], [2.51, 2.004, 14.518], [3.613, 0.978, 15.583], [0.456, 6.47, 14.221], [8.997, 5.447, 19.16], [1.336, 4.444, 14.805], [9.005, 4.116, 12.061], [2.36, 4.86, 16.64], [-0.073, 2.096, 14.679], [8.851, 5.558, 14.327]]}, "run_times": ["melt and quench of 2 cells with the learned potential PET-MAD, 64 runs (168 atoms): 2,312 to 5,656 s each on 4 vCPUs (AMD EPYC, Intel Xeon).", "r²SCAN relaxation in VASP, 128 runs (168 atoms): 1,260 to 5,704 s each on 16 vCPUs (AMD EPYC, Intel Xeon).", "HSE06 single point in VASP, 4 runs (168 atoms): 2,047 to 4,325 s each on 16 vCPUs (AMD EPYC)."]}